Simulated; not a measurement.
{"formula": "EuPdGa3", "space_group": "Cmcm", "property": "surface energy and work function", "of": {"face": "(1 1 0)", "termination": "Ga, with 2 Ga at 0.29 Å beneath it as cut"}, "method": {"name": "r²SCAN on a slab", "program": "dft", "known_error": "In our r²SCAN tests on four faces of Fe and Ni, work functions were 0.25 to 1.0 eV too low, and Fe's mean surface energy matched measurement; other magnets' are untested."}, "notes": ["The slab was started in the crystal's magnetic order, and no other was tried at the face.", "The surface stress is rough: in our test on one face of a metal, it went from 0.8 to 1.9 N/m with the mesh and the thickness.", "The moments are sizes, for each element's outermost atoms, however deep those lie. Each is within a sphere whose radius is about 0.4 of its atom's shortest bond, so a change in that bond at the face changes the value by that alone.", "The cut breaks 16.8 Eu–Ga (3.27 to 3.42 Å), 16.8 Ga–Ga (2.63 to 2.77 Å) and 5.6 Eu–Pd (3.64 Å) bonds per nm², for the two new faces together.", "The slab is bare and stoichiometric. A learned potential (PET-OMat) chose its cut and starting positions, from which r²SCAN relaxed it. A reconstruction may have been missed, and no other thickness was tried.", "The remaining notes are on the crystal's structure and ground state.", "r²SCAN puts Eu's filled 4f levels too high, which narrows the gap of a compound of divalent Eu or closes it, and its volume can be 5% too small.", "r²SCAN can choose the wrong magnetic order in a metal."], "caution": "The crystal's structure or ground state is in some doubt; see the notes after the results.", "values": {"surface_energy_J_per_m2": 1.03, "work_function_eV": 4.08, "tensile_surface_stress_averaged_over_directions_N_per_m": 1.0, "outer_atoms_move_out_from_slab_middle_A": {"Ga": -0.06}, "moment_within_spheres_of_topmost_atoms_μB": {"Eu": 6.79}, "their_moment_within_spheres_in_the_crystal_μB": {"Eu": 6.76}}, "structure": {"cell": {"a": 6.381, "b": 10.347, "c": 5.882}, "sites": [["Eu", "4c", 0, 0.2331, 0.25], ["Pd", "4c", 0, 0.9026, 0.25], ["Ga", "4c", 0, 0.663, 0.25], ["Ga", "8e", 0.2833, 0, 0]], "relaxed_in": "r²SCAN", "starting_structure": "a calculated one from the Materials Project", "slab": {"atoms": 20, "thickness_A": 10.9, "surface_cell": {"a": 5.88, "b": 6.08, "gamma": 90.0}}}, "ground_state": {"method": "r²SCAN", "program": "dft", "energy_above_hull_meV_per_atom": 0, "magnetic_order": "antiferromagnetic"}, "notes_on_the_results": {"notes": ["The remaining notes are on the crystal's structure and ground state.", "Learned potentials relaxed some other structures of this formula and put them higher, and DFT didn't calculate them, so one may still be lower."]}, "run_times": {"this_property": ["The learned potential PET-OMat, first guess at the structure, which DFT may not use (10 atoms): 15 s on 4 vCPUs (AMD EPYC).", "The learned potential PET-OMat, screening and relaxations of candidate slabs, 3 runs (at most 96 atoms): from 49 s (1 face) to 4.2 min (13 faces) on 16 vCPUs (AMD EPYC), summing to 5.8 min.", "r²SCAN relaxation in a fixed cell, 5 runs (spin-polarised, cell with vacuum): from 33 s (20 atoms, 36 k-points, 4 steps) to 8.1 min (40 atoms, 24 k-points, 5 steps) on 16 vCPUs, summing to 20 min.", "r²SCAN single point, 9 runs (spin-polarised): from 36 s (20 atoms, 81 k-points, cell with vacuum) to 9.2 min (50 atoms, 42 k-points, cell with vacuum) on 16 vCPUs, summing to 31 min.", "Together these used 15 vCPU-hours.", "These runs were for 5 cuts of its faces together."]}}